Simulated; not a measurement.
{"material": "amorphous SiO₂/largely crystalline HfO₂ with an oxide layer of 50% Dy and 50% Zr, at 10.9×10¹⁴ cations/cm²", "family": "thinner and thicker dipole layers between amorphous silica and largely crystalline hafnia", "design": {"dopant": "Dy", "codopant": "Zr", "share": 50, "cations": 12}, "added_cations_1e14_per_cm2": {"Dy": 5.44, "Zr": 5.44}, "method": "Learned potentials made this structure. NEP89 quenched the two films, and PET-MAD relaxed them, and then, with every mass set to 25 u, melted the middle of the stack at 5000 K, held it at 3200 K for 4.5 ps, cooled it to 1400 K in 9 ps and then to 100 K, and relaxed it. r²SCAN in our DFT code at 500 eV (PAW, Γ point, dipole correction) then relaxed it for up to 12 steps, towards 0.12 eV/Å. Atoms tagged 0 stayed where the potentials put them, and those tagged 2 moved as one body. The undoped stacks' and crystalline oxides' values were calculated beforehand in our DFT code, with the same PAW files. A threshold shift is the vacuum step of a blank, which is the same stack with a layer of HfO₂, less this stack's. The learned potential is poor for open 4f shells, so it melted Y in place of Dy, and only the DFT relaxation tells the two apart. There Dy is trivalent, with its 4f electrons held in the core, so their levels are left out of the gap. The blank's layer has as many cations as this one. What HSE06 adds to the blank is taken from a blank with eight. No cell was tested for whether bonds still join the silica to the hafnia.", "check_against_measurements": "At this dose the method failed its check. With La, Al and Y, mean shifts from the blank were 0.37 V off, where predicting no shift gives 0.29, though the three came out in the measured order. From the stack with no layer, which wasn't the check's zero, they were 0.20 V off. The measured values were interpolated or scaled from other doses, and the other elements and quantities are unchecked at this one. Measured with Dy alone, in other stacks: about −0.25 V from a 1 nm cap, of which an unknown share reached the interface (Van Elshocht et al., Journal of Vacuum Science and Technology B 27, 209, 2009). No measured shift was compared for Zr.", "limits": "There is no silicon channel, gate metal or fixed charge, and the layer was put at the interface by hand. The potentials have no explicit long-range electrostatics. PET-MAD's energies favour large dipoles more than r²SCAN's do, so it probably exaggerates differences between layers. The slab's free faces can set its gap. The melt's height is fixed by an assumed volume for each oxide, which the added thickness mostly repeats.", "note": "This is one small glass. Its step scatters from glass to glass by 0.6 to 1.2 V, depending on the layer, so only the mean of many is a prediction. A state's shares are as our DFT code divides it among the atoms, and another division would give other shares.", "caution": "Some of these results are doubtful; see the notes after them.", "zero_of_the_shifts": "The blank only adds HfO₂ to HfO₂, which should shift nothing, yet its vacuum step lies 0.41 ± 0.05 V from that of the stack with no layer, for an unknown cause. So the zero of these shifts is unsure by about that much, and those from the blank were mostly more negative than the measured ones. This layer's mean shift is negative from the blank and positive from the stack with no layer, so the calculation doesn't show which way it moves a threshold.", "threshold_shift_of_all_cells_V": {"mean": -0.297, "standard_error": 0.068, "cells": 128, "mean_from_the_stack_with_no_layer": 0.113}, "r2SCAN": {"vacuum_step_hafnia_less_silica_eV": -0.42, "slab_gap_eV": 4.167, "highest_filled_state_shares": {"O": 0.96, "Si": 0.0, "Hf": 0.04, "Dy": 0.0, "Zr": 0.0}, "lowest_empty_state_shares": {"O": 0.5, "Si": 0.06, "Hf": 0.05, "Dy": 0.15, "Zr": 0.24}, "threshold_shift_V": -0.865, "largest_force_left_eV_per_angstrom": 0.055, "dopants": {"Dy": {"effective_coordination_number": 5.28, "oxygen_bond_angstrom": 2.269, "share_of_its_oxygens_on_Si": 0.19, "share_of_its_oxygens_on_Hf": 0.56}, "Zr": {"effective_coordination_number": 5.17, "oxygen_bond_angstrom": 2.096, "share_of_its_oxygens_on_Si": 0.17, "share_of_its_oxygens_on_Hf": 0.54}}, "Si_O_Si_bridges": 45, "oxygens_on_one_Si": 6, "O_O_bonds": 0}, "structure_from_the_learned_potentials": {"cell_angstrom": [10.5, 10.5, 31.0], "elements": "O O Si Si Si Si O Si O O O Si O O O O O O O O Si Si Si Si O O O O O O O Si O O O O O O Si O Si O O O Si Si Si Si O O Si Si Si O O O Si O O O O O O Si Si Si O O O O O O Hf O O O Hf O Hf O O Hf Hf O Hf O O O O Hf O Hf Hf O O O O O O O O O O O O O O O O Hf O O Hf Hf O Hf O O O O Hf Hf Hf O Hf Hf Hf Hf O O O O O O Hf O O O O Hf Hf O O Hf O O Dy Dy O Zr O Zr Dy O O Zr O O Zr Dy O Zr O Zr O Dy O O O O O O O O Dy O O", "tags": "010000111110011101010010010000100010011011011011111011111011000100110000112111222221222122211122112221212111111212222112121212211211222112112121111111111111111111111111111111111", "positions_angstrom": [[1.488, 1.186, 7.146], [3.494, 1.475, 10.002], [5.208, 3.607, 6.49], [2.001, 6.512, 8.711], [0.108, 1.765, 7.84], [2.524, 10.424, 6.92], [0.944, 5.347, 14.91], [2.18, 6.229, 15.463], [3.202, 3.434, 11.71], [3.734, 0.828, 12.482], [5.44, 4.654, 12.52], [10.142, 4.735, 8.14], [2.964, 9.984, 8.439], [9.969, 8.378, 10.218], [4.737, 9.764, 10.546], [9.74, 9.908, 17.521], [0.076, 7.246, 5.346], [1.404, 10.323, 15.266], [6.92, 10.474, 6.358], [5.952, 10.064, 12.954], [5.449, 0.636, 6.692], [6.545, 5.991, 6.631], [4.028, 4.843, 11.689], [3.738, 6.014, 6.355], [5.057, 3.62, 8.106], [6.538, 3.826, 10.265], [7.717, 6.801, 5.875], [5.443, 2.107, 6.013], [2.614, 6.814, 5.522], [1.752, 9.341, 5.988], [1.928, 7.209, 10.144], [5.653, 4.68, 9.169], [9.348, 0.839, 7.331], [1.266, 7.563, 7.714], [7.827, 9.138, 11.456], [9.539, 5.99, 7.319], [3.376, 6.123, 7.94], [3.807, 8.613, 12.653], [9.424, 4.65, 11.007], [9.103, 8.836, 6.461], [4.562, 9.965, 12.161], [0.46, 1.953, 9.369], [10.342, 3.314, 7.36], [9.897, 3.14, 11.46], [6.817, 4.009, 11.876], [9.23, 7.217, 6.275], [2.92, 1.839, 11.483], [7.427, 9.353, 13.07], [4.464, 5.263, 10.168], [9.155, 4.546, 9.418], [10.46, 1.713, 10.866], [4.172, 0.146, 9.317], [2.648, 7.522, 12.891], [8.107, 5.044, 11.892], [10.407, 5.917, 11.309], [1.163, 7.942, 12.362], [0.523, 7.389, 10.973], [7.96, 9.428, 8.555], [1.341, 1.444, 11.682], [9.405, 0.465, 10.631], [6.523, 4.466, 6.064], [3.907, 4.44, 5.927], [3.986, 0.092, 6.172], [8.745, 9.506, 10.154], [1.427, 7.761, 6.098], [8.323, 10.082, 7.129], [7.266, 7.963, 13.906], [3.178, 6.049, 12.394], [5.176, 6.732, 6.164], [1.083, 5.178, 8.751], [6.45, 5.825, 8.282], [5.37, 0.556, 8.312], [4.028, 4.371, 21.235], [2.481, 5.617, 22.001], [7.501, 4.203, 23.832], [8.961, 2.914, 21.36], [7.365, 1.639, 21.49], [2.36, 3.93, 16.955], [7.501, 7.984, 25.21], [0.506, 6.737, 23.629], [4.001, 4.209, 23.841], [5.752, 5.32, 24.115], [3.999, 7.987, 25.216], [5.753, 10.22, 18.406], [5.751, 0.076, 24.123], [0.501, 4.208, 23.841], [9.251, 1.438, 25.603], [6.964, 5.966, 15.645], [2.25, 1.443, 25.611], [4.001, 2.739, 25.234], [5.751, 1.44, 25.601], [0.402, 6.889, 21.434], [9.902, 10.374, 15.483], [2.156, 9.309, 17.978], [2.251, 9.135, 25.647], [2.251, 3.888, 25.654], [4.14, 6.349, 20.052], [8.549, 3.464, 18.38], [9.247, 3.883, 25.652], [0.504, 9.462, 23.831], [3.993, 1.49, 23.648], [0.424, 2.985, 19.489], [2.25, 6.693, 25.594], [2.765, 2.834, 21.706], [7.5, 1.485, 23.646], [0.22, 0.431, 19.851], [9.197, 8.041, 21.701], [5.654, 5.448, 22.041], [7.658, 5.606, 19.851], [7.473, 6.848, 21.458], [9.035, 0.273, 21.991], [3.989, 6.738, 23.63], [5.64, 8.532, 19.276], [0.503, 7.985, 25.215], [5.753, 9.131, 25.642], [2.251, 0.081, 24.128], [7.501, 9.458, 23.824], [5.836, 8.004, 21.437], [0.64, 1.948, 17.069], [3.999, 9.462, 23.831], [1.96, 9.67, 19.994], [0.501, 2.738, 25.235], [4.006, 1.217, 21.425], [9.252, 6.688, 25.583], [9.341, 4.441, 20.086], [9.251, 5.319, 24.115], [2.251, 5.325, 24.119], [9.121, 9.58, 20.325], [5.799, 0.333, 21.997], [5.754, 3.885, 25.653], [5.465, 2.722, 21.121], [2.205, 0.246, 21.946], [5.749, 6.691, 25.581], [0.503, 1.49, 23.648], [7.501, 2.736, 25.231], [3.74, 5.637, 15.552], [1.973, 8.176, 21.482], [9.25, 9.128, 25.641], [7.617, 8.356, 19.699], [2.151, 2.617, 18.498], [9.252, 0.075, 24.124], [8.033, 0.827, 19.688], [7.499, 6.732, 23.627], [3.878, 7.445, 21.66], [0.363, 5.695, 19.878], [10.131, 1.783, 14.505], [7.179, 5.234, 17.67], [6.065, 0.621, 16.568], [10.037, 8.313, 15.484], [2.933, 10.237, 16.412], [5.41, 7.222, 17.688], [0.033, 7.913, 17.503], [0.627, 1.918, 21.518], [5.191, 4.285, 17.365], [1.823, 6.819, 16.948], [4.237, 3.383, 15.793], [2.94, 1.078, 19.584], [0.216, 8.359, 19.631], [9.44, 1.611, 18.293], [3.61, 5.686, 18.045], [2.519, 7.521, 14.51], [8.146, 2.458, 14.564], [3.298, 3.975, 19.398], [0.866, 3.244, 15.36], [9.268, 5.516, 21.971], [8.941, 6.401, 14.962], [7.292, 2.748, 12.737], [8.32, 1.248, 16.422], [3.939, 9.166, 20.311], [8.352, 10.364, 13.984], [9.083, 4.078, 15.096], [4.705, 9.502, 15.749], [9.204, 6.493, 17.23], [3.817, 1.561, 16.83], [5.421, 7.365, 15.34], [2.614, 2.955, 14.566], [6.062, 2.496, 15.327]]}, "structure_after_r2SCAN": {"cell_angstrom": [10.5, 10.5, 31.0], "elements": "O O Si Si Si Si O Si O O O Si O O O O O O O O Si Si Si Si O O O O O O O Si O O O O O O Si O Si O O O Si Si Si Si O O Si Si Si O O O Si O O O O O O Si Si Si O O O O O O Hf O O O Hf O Hf O O Hf Hf O Hf O O O O Hf O Hf Hf O O O O O O O O O O O O O O O O Hf O O Hf Hf O Hf O O O O Hf Hf Hf O Hf Hf Hf Hf O O O O O O Hf O O O O Hf Hf O O Hf O O Dy Dy O Zr O Zr Dy O O Zr O O Zr Dy O Zr O Zr O Dy O O O O O O O O Dy O O", "tags": "010000111110011101010010010000100010011011011011111011111011000100110000112111222221222122211122112221212111111212222112121212211211222112112121111111111111111111111111111111111", "positions_angstrom": [[1.488, 1.186, 7.146], [3.514, 1.456, 10.025], [5.208, 3.607, 6.49], [2.001, 6.512, 8.711], [0.108, 1.765, 7.84], [2.524, 10.424, 6.92], [0.742, 4.813, 14.351], [1.961, 5.614, 15.041], [3.164, 3.384, 11.649], [3.8, 0.753, 12.454], [5.407, 4.556, 12.465], [10.142, 4.735, 8.14], [2.964, 9.984, 8.439], [9.924, 8.244, 10.142], [4.678, 9.663, 10.489], [9.476, 9.188, 17.095], [0.076, 7.246, 5.346], [1.314, 9.698, 14.764], [6.92, 10.474, 6.358], [5.873, 9.73, 12.863], [5.449, 0.636, 6.692], [6.545, 5.991, 6.631], [3.999, 4.772, 11.629], [3.738, 6.014, 6.355], [5.057, 3.62, 8.106], [6.568, 3.832, 10.211], [7.717, 6.801, 5.875], [5.443, 2.107, 6.013], [2.614, 6.814, 5.522], [1.752, 9.341, 5.988], [1.885, 7.167, 10.157], [5.653, 4.68, 9.169], [9.348, 0.839, 7.331], [1.266, 7.563, 7.714], [7.678, 8.848, 11.236], [9.539, 5.99, 7.319], [3.376, 6.123, 7.94], [3.555, 8.578, 12.569], [9.411, 4.494, 11.011], [9.103, 8.836, 6.461], [4.477, 9.822, 12.099], [0.379, 1.862, 9.38], [10.342, 3.314, 7.36], [9.889, 2.992, 11.46], [6.764, 3.852, 11.833], [9.23, 7.217, 6.275], [2.912, 1.769, 11.521], [7.271, 8.874, 12.842], [4.453, 5.241, 10.137], [9.155, 4.476, 9.414], [10.437, 1.546, 10.882], [4.172, 0.146, 9.317], [2.512, 7.403, 12.83], [8.117, 4.82, 11.989], [10.354, 5.792, 11.295], [1.012, 7.801, 12.36], [0.442, 7.272, 10.945], [7.96, 9.428, 8.555], [1.353, 1.279, 11.619], [9.378, 0.296, 10.681], [6.523, 4.466, 6.064], [3.907, 4.44, 5.927], [3.986, 0.092, 6.172], [8.704, 9.377, 10.108], [1.427, 7.761, 6.098], [8.323, 10.082, 7.129], [7.061, 7.434, 13.535], [3.155, 5.989, 12.29], [5.176, 6.732, 6.164], [1.083, 5.178, 8.751], [6.45, 5.825, 8.282], [5.37, 0.556, 8.312], [3.737, 3.517, 20.682], [2.178, 4.753, 21.451], [7.19, 3.311, 23.273], [8.679, 2.036, 20.79], [7.063, 0.776, 20.944], [2.058, 3.156, 16.445], [7.19, 7.092, 24.652], [0.195, 5.845, 23.07], [3.69, 3.317, 23.282], [5.44, 4.427, 23.556], [3.688, 7.095, 24.657], [5.323, 9.482, 17.974], [5.44, -0.817, 23.564], [0.19, 3.316, 23.282], [8.94, 0.546, 25.044], [6.767, 5.291, 15.128], [1.939, 0.551, 25.052], [3.69, 1.847, 24.676], [5.44, 0.548, 25.042], [0.074, 6.057, 20.904], [9.834, 9.786, 15.125], [1.834, 8.506, 17.452], [1.94, 8.243, 25.088], [1.94, 2.995, 25.095], [3.822, 5.502, 19.543], [8.275, 2.683, 17.866], [8.936, 2.991, 25.094], [0.193, 8.57, 23.272], [3.682, 0.598, 23.089], [0.164, 2.168, 18.944], [1.938, 5.8, 25.035], [2.476, 1.981, 21.143], [7.188, 0.593, 23.087], [-0.084, -0.38, 19.387], [8.854, 7.177, 21.134], [5.381, 4.563, 21.479], [7.373, 4.788, 19.286], [7.135, 5.985, 20.912], [8.68, -0.612, 21.442], [3.678, 5.846, 23.071], [5.308, 7.754, 18.773], [0.192, 7.093, 24.656], [5.442, 8.239, 25.084], [1.94, -0.811, 23.569], [7.19, 8.566, 23.265], [5.511, 7.142, 20.896], [0.352, 1.11, 16.531], [3.688, 8.57, 23.272], [1.631, 8.844, 19.49], [0.19, 1.846, 24.676], [3.723, 0.348, 20.864], [8.941, 5.796, 25.024], [9.047, 3.615, 19.57], [8.94, 4.427, 23.556], [1.94, 4.433, 23.56], [8.79, 8.739, 19.774], [5.501, -0.542, 21.434], [5.443, 2.993, 25.094], [5.166, 1.85, 20.564], [1.902, -0.595, 21.4], [5.438, 5.799, 25.022], [0.192, 0.598, 23.089], [7.19, 1.844, 24.672], [3.468, 4.936, 15.058], [1.642, 7.334, 20.969], [8.939, 8.236, 25.082], [7.278, 7.557, 19.128], [1.89, 1.778, 17.948], [8.941, -0.817, 23.565], [7.71, -0.01, 19.127], [7.188, 5.84, 23.068], [3.538, 6.601, 21.138], [0.06, 4.867, 19.355], [9.946, 1.197, 14.035], [7.007, 4.416, 17.098], [5.869, -0.084, 16.186], [9.895, 7.69, 15.042], [2.779, 9.411, 15.954], [5.066, 6.484, 17.169], [-0.199, 7.183, 17.019], [0.375, 1.108, 20.995], [4.949, 3.562, 16.806], [1.542, 5.987, 16.569], [3.991, 2.616, 15.291], [2.62, 0.229, 19.034], [-0.085, 7.544, 19.126], [9.194, 0.83, 17.867], [3.348, 4.884, 17.542], [2.425, 7.12, 14.433], [7.958, 1.811, 14.239], [3.083, 3.1, 18.824], [0.627, 2.661, 14.902], [8.95, 4.65, 21.427], [8.73, 5.794, 14.464], [7.108, 2.447, 12.477], [8.104, 0.582, 16.014], [3.607, 8.341, 19.826], [8.274, 9.808, 13.701], [8.883, 3.432, 14.823], [4.615, 8.81, 15.318], [8.958, 5.791, 16.705], [3.547, 0.817, 16.325], [5.18, 6.631, 14.91], [2.345, 2.371, 14.032], [5.836, 1.773, 14.899]]}, "notes_on_the_results": {"known_limit": "Where our DFT code holds a lanthanide's 4f shell in the core, it uses pslibrary's PAW files with an added f projector. That projector was set by agreement with VASP, so a repeat in VASP isn't wholly independent. "}, "run_times": ["melt and quench of 2 cells with the learned potential PET-MAD, 64 runs (177 atoms): 2,281 to 5,021 s each on 4 vCPUs (AMD EPYC, Intel Xeon).", "r²SCAN relaxation in our DFT code, 128 runs (177 atoms): 111 to 1,542 s each on 16 vCPUs (AMD EPYC, Intel Xeon).", "HSE06 single point in our DFT code, 4 runs (177 atoms): 526 to 774 s each on 16 vCPUs (AMD EPYC)."]}